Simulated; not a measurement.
{"formula": "DyCuGe", "space_group": "P6_3mc", "property": "sound speeds, the Debye temperature, and rough estimates of the thermal conductivity", "method": {"name": "Christoffel's equation for sound, starting from the crystal as relaxed in vdW-DF3-opt2", "program": "VASP 6.6.1", "run_in": "vdW-DF3-opt2", "by_quantity": ["Debye temperature, longitudinal speed of sound, transverse speed of sound: vdW-DF3-opt2, from the elastic constants"], "in_general": "The elastic constants, from strained cells in the ground state's own method, give the speeds and the Debye temperature. Cahill's model gives the conductivity of a glass, and Slack's formula a rough one for the crystal, with no scattering calculated and the anharmonicity guessed from Poisson's ratio. In our test on 51 measured crystals, with r²SCAN's elastic constants, Slack's was typically off by a factor of 2.6, either way. The ground state's own program gives the stresses. Our own scripts fit the elastic constants to them, and apply the published formulas.", "caveats": ["Our PAW files hold the 4f electrons of Dy in the core, as those of a trivalent ion, so its 4f moments and levels are left out unless a method treats that shell by name."]}, "structure": {"cell": {"a": 4.234, "c": 7.149}, "sites": [["Dy", "2a", 0, 0, 0], ["Cu", "2b", "1/3", "2/3", 0.2166], ["Ge", "2b", "1/3", "2/3", 0.7747]], "relaxed_in": "vdW-DF3-opt2", "starting_structure": "a calculated one from the Materials Project"}, "values": {"longitudinal_sound_speed_of_a_polycrystal_in_km/s": 4.43, "shear_sound_speed_of_a_polycrystal_in_km/s": 2.59, "Debye_mean_of_the_sound_speeds_in_km/s": 2.84, "highest_sound_speed_in_any_direction_in_km/s": 4.72, "lowest_sound_speed_in_any_direction_in_km/s": 2.08, "acoustic_impedance_of_a_polycrystal_in_MRayl": 39.6, "Debye_temperature_from_the_elastic_constants_in_K": 320, "least_lattice_thermal_conductivity_at_300_K_by_Cahill's_model_in_W/(m_K)": 0.71, "lattice_thermal_conductivity_at_300_K_by_Slack's_formula_in_W/(m_K)": null}, "notes_on_the_results": {"notes": ["Sound, from the elastic constants by VASP's vdW-DF3-opt2: in a polycrystal 4.43 km/s lengthwise and 2.59 in shear, from a bulk modulus of 95.6 GPa, a shear modulus of 59.8 GPa and a density of 8.94 g/cm³. Its acoustic impedance is 39.6 MRayl.", "The three waves' speeds in km/s are 4.68, 2.90 and 2.67 along a; 3.47, 2.90 and 2.90 along c. Over all directions they range from 2.08 to 4.72.", "Debye temperature: 320 K, from a mean speed of 2.84 km/s, which is over the single crystal's directions and weights the slowest waves most.", "Cahill's model gives 0.71 W/(m K) at 300 K for the conductivity that its lattice would have as a glass, which is roughly the least that it could have.", "In vdW-DF3-opt2 it is a metal, whose electrons carry and scatter heat, so Slack's estimate is left out."]}, "run_times": {"this_calculation": ["The learned potential PET-OMat, finite-difference Hessian to precondition DFT's relaxation, 4 runs (6 atoms): 8 to 12 s each on 4 vCPUs (Intel Xeon), summing to 40 s.", "VASP, vdW-DF3-opt2 relaxation in a fixed cell for the elastic constants, 4 runs (6 atoms, 2,560 k-points): from 6.2 min to 26 min (both of those: 3 steps) on 16 vCPUs, summing to 56 min.", "Together these used 15 vCPU-hours."]}}